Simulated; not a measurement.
{"formula": "Mg2CoIr5B2", "space_group": "P4/mbm", "property": "dilute substitutional solute", "of": {"solute": "Fe"}, "method": {"name": "r²SCAN supercell, relaxed in a fixed cell and corrected for its strain", "program": "dft", "known_error": "In pure non-magnetic metals, plain r²SCAN missed 22 measured heats of solution by 0.13 eV on average and up to 0.5, 32 changes of volume by 0.6 Å³ and up to 3.8, with transition metals' the worst, and 18 bindings with a vacancy by 0.07 eV and up to 0.2, and all three heats at saturation were 0.3 to 0.7 eV too high; no compound was checked; no magnet was checked in this functional."}, "notes": ["An element's sites are numbered in the order in which the structure lists them.", "The values leave out spin–orbit coupling.", "The remaining notes are on the crystal's structure and ground state.", "r²SCAN can give a metal moments that are too large, or that the real one lacks, and can choose the wrong order."], "values": {"replaces": "Co", "heat_of_solution_from_its_element_eV": -0.87, "chemical_potential_of_the_replaced_atom_for_that_heat_from_its_element_eV": -0.34, "heat_of_solution_at_saturation_eV": 0.05, "change_of_volume_Å3_per_solute_atom": 0.6, "solute_moment_μB": 3.3}, "structure": {"cell": {"a": 9.376, "c": 2.908}, "sites": [["Mg", "4g", 0.1764, 0.6764, 0], ["Co", "2a", 0, 0, 0], ["Ir", "2c", 0, 0.5, 0.5], ["Ir", "8j", 0.0713, 0.2144, 0.5], ["B", "4g", 0.3735, 0.8735, 0]], "relaxed_in": "r²SCAN", "starting_structure": "a calculated one from the Materials Project"}, "ground_state": {"method": "r²SCAN", "program": "dft", "energy_above_hull_meV_per_atom": 0, "magnetic_order": "antiferromagnetic"}, "notes_on_the_results": {"notes": ["One atom of Fe took the place of one of Co or Mg or Ir or B in an antiferromagnetic supercell of 80 atoms that repeats every 11.0 Å, and the atoms were relaxed in the fixed cell. Each of five unlike sites was calculated.", "Its heat of solution on Co is −0.87 eV, counted from ferromagnetic bcc Fe (space group Im-3m), so dissolving it gives off heat. That is for the growth of the host that favours the solute most, with a chemical potential, counted from the element at 0 K, of −0.34 eV for Co, in equilibrium with elemental Ir and solid Mg₆Ir₁₁B₆ (structure by analogy). The heat would be −0.17 eV on Mg, 0.47 eV on Ir2, 0.55 eV on Ir1 and 2.14 eV on B, in the growth that favours each. So those differences needn't be site preferences. The Fe prefers the site of Co to that of Mg by 0.87 eV where the host is grown poorest in Co, the site of Co to that of Mg by 0.36 eV where it is poorest in Mg, the site of Co to that of Mg by 0.96 eV where it is poorest in Ir, and the site of Co to that of Ir2 by 1.13 eV where it is poorest in B. At saturation the heat on Co is 0.05 eV, with chemical potentials, counted from the elements at 0 K, of −0.58 eV for Fe and 0.00 eV for Co, in equilibrium with solid Mg₂FeIr₅B₂ from the Materials Project. The higher the heat at saturation, the less dissolves. r²SCAN puts the magnetic metal Fe too low in energy beside many of its compounds, so a heat that is counted from it may be some tenths of an eV too high, above all where the solute loses its moment.", "With the Fe on Co, relaxing moves the nearest atoms: 8 Ir by 0.01 Å inwards; 2 Co by 0.05 Å outwards. The Fe stays on the site, and as nearest neighbours has 8 Ir at 2.56 Å and 2 Co at 2.95 Å. By the cell's stress and the host's bulk modulus, each atom of Fe would swell the crystal by 0.6 Å³, or 4% of a mean atom's volume. The Fe has a moment of 3.27 μB. A real solute's may fluctuate or be screened, which this calculation can't show, and its size and heat depend on it. The cell has a net moment of 7.44 μB, along the solute's.", "On Mg the Fe would change the volume by −1.4 Å³, has a moment of 3.56 μB, and has 3 B at 2.60 to 2.92 Å, 10 Ir at 2.73 to 2.90 Å and 2 Mg at 2.91 Å. On Ir2 it would change the volume by −0.9 Å³, has a moment of 2.80 μB, and has 2 B at 2.21 Å and 2 Co at 2.49 to 2.53 Å. On Ir1 it would change the volume by −1.8 Å³, has a moment of 2.14 μB, and has 4 B at 2.19 Å. On B it would change the volume by +11.2 Å³, has a moment of 2.92 μB, and has 6 Ir at 2.33 to 2.39 Å and 1 Mg at 2.58 Å.", "No site between the atoms was calculated. Each cell was relaxed again after the Fe had been pushed 0.3 Å off its place, so that no symmetry could hold it. That gained no more than 0.02 eV. A lower form may still have been missed. Zero-point motion and the entropy of vibrations are left out."]}, "run_times": {"this_property": ["Choice of a supercell: 1 s on 16 vCPUs (AMD EPYC).", "r²SCAN single point (40 atoms, 288 k-points, spin-polarised): 81 s on 16 vCPUs (AMD EPYC).", "r²SCAN single point, 17 runs (spin-polarised): from 47 s (80 atoms, 3×3×3 k-mesh) to 14 min (80 atoms, 144 k-points) on 16 vCPUs (AMD EPYC), summing to 56 min.", "r²SCAN relaxation in a fixed cell, 15 runs (80 atoms, 3×3×3 k-mesh, spin-polarised): from 65 s (4 steps) to 9.2 min (6 steps) on 16 vCPUs (AMD EPYC), summing to 67 min.", "Together these used 33 vCPU-hours.", "Its runs, timed or not, include those on the perfect crystal, but not any shared ones behind its elements' energies and its competing phases."]}}